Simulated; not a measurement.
{"formula": "SrVO3Cl", "space_group": "Pnma", "property": "infrared spectrum", "method": {"name": "r²SCAN, from the harmonic vibrations at Γ and the Born charges", "program": "dft", "known_error": "In our tests of r²SCAN on 200 measured infrared and Raman lines of 41 crystals, half of the frequencies were within 1.6% and nine in ten within 7%, soft ones worst, but no intensity was compared with a measurement."}, "notes": ["By symmetry, the optical modes are 11Ag + 7B1g + 11B2g + 7B3g, seen in Raman spectra alone; 10B1u + 6B2u + 10B3u, seen in infrared spectra alone; and 7Au, seen in neither.", "Only a few kinds of bond are examined in naming a mode's motion, so it may also stretch others.", "The lines are at their harmonic, transverse frequencies. Stability away from Γ wasn't calculated. Intensities are areas, averaged over directions and for a mole of the formula as it's written. A relative one has the largest as 100, and is null where symmetry forbids the line. Brackets give the direction of the field that is absorbed. Only the main shares of the kinetic energy are given.", "The remaining notes are on the crystal's structure and ground state.", "In our tests on thirteen oxides of pentavalent V, the gap in r²SCAN was from 13% narrower than the measured one to 30% wider, and more often wider."], "structure": {"cell": {"a": 10.11, "b": 5.254, "c": 6.965}, "sites": [["Sr", "4c", 0.1921, 0.25, 0.0967], ["V", "4c", 0.0416, 0.25, 0.5544], ["O", "4c", 0.1409, 0.25, 0.7346], ["O", "8d", 0.0996, 0.5075, 0.4047], ["Cl", "4c", 0.393, 0.25, 0.4321]], "relaxed_in": "r²SCAN", "starting_structure": "a calculated one from the Materials Project"}, "values": {"infrared_active_lines": 26, "strongest_line_cm-1": 289, "its_intensity_km_per_mol": 1972, "total_intensity_km_per_mol": 4481, "highest_polar_longitudinal_frequency_cm-1": 1041, "lines": [{"frequency_cm-1": 39, "symmetry": "Au", "relative_intensity": null, "raman_active": false, "kinetic_energy": "Sr 45%, O 19%, Cl 19%"}, {"frequency_cm-1": 70, "symmetry": "B3u (∥ a)", "relative_intensity": 0, "raman_active": false, "kinetic_energy": "Sr 33%, V 31%, O 25%"}, {"frequency_cm-1": 73, "symmetry": "B3g", "relative_intensity": null, "raman_active": true, "kinetic_energy": "Sr 94%"}, {"frequency_cm-1": 75, "symmetry": "B1g", "relative_intensity": null, "raman_active": true, "kinetic_energy": "Sr 86%"}, {"frequency_cm-1": 80, "symmetry": "Ag", "relative_intensity": null, "raman_active": true, "kinetic_energy": "Sr 61%, Cl 16%"}, {"frequency_cm-1": 91, "symmetry": "B1u (∥ c)", "relative_intensity": 0, "raman_active": false, "kinetic_energy": "Sr 70%, Cl 16%"}, {"frequency_cm-1": 94, "symmetry": "B2u (∥ b)", "relative_intensity": 1, "raman_active": false, "kinetic_energy": "Sr 53%, V 28%, O 19%"}, {"frequency_cm-1": 94, "symmetry": "Au", "relative_intensity": null, "raman_active": false, "kinetic_energy": "V 39%, Sr 36%, O 25%"}, {"frequency_cm-1": 99, "symmetry": "B2g", "relative_intensity": null, "raman_active": true, "kinetic_energy": "Sr 47%, O 30%, V 18%"}, {"frequency_cm-1": 101, "symmetry": "Ag", "relative_intensity": null, "raman_active": true, "kinetic_energy": "Sr 91%"}, {"frequency_cm-1": 118, "symmetry": "B1u (∥ c)", "relative_intensity": 0, "raman_active": false, "kinetic_energy": "O 36%, V 35%, Sr 20%"}, {"frequency_cm-1": 126, "symmetry": "B3u (∥ a)", "relative_intensity": 5, "raman_active": false, "kinetic_energy": "Sr 50%, O 26%, V 19%"}, {"frequency_cm-1": 127, "symmetry": "B3g", "relative_intensity": null, "raman_active": true, "kinetic_energy": "O 85%"}, {"frequency_cm-1": 134, "symmetry": "B1g", "relative_intensity": null, "raman_active": true, "kinetic_energy": "O 84%"}, {"frequency_cm-1": 134, "symmetry": "B3u (∥ a)", "relative_intensity": 2, "raman_active": false, "kinetic_energy": "Cl 58%, Sr 38%"}, {"frequency_cm-1": 137, "symmetry": "B2g", "relative_intensity": null, "raman_active": true, "kinetic_energy": "Cl 82%"}, {"frequency_cm-1": 140, "symmetry": "B1u (∥ c)", "relative_intensity": 2, "raman_active": false, "kinetic_energy": "Cl 76%"}, {"frequency_cm-1": 140, "symmetry": "Ag", "relative_intensity": null, "raman_active": true, "kinetic_energy": "Cl 50%, Sr 35%"}, {"frequency_cm-1": 143, "symmetry": "B2u (∥ b)", "relative_intensity": 2, "raman_active": false, "kinetic_energy": "O 63%, Cl 29%"}, {"frequency_cm-1": 146, "symmetry": "B1u (∥ c)", "relative_intensity": 7, "raman_active": false, "kinetic_energy": "Sr 57%, V 21%, O 19%"}, {"frequency_cm-1": 146, "symmetry": "B2g", "relative_intensity": null, "raman_active": true, "kinetic_energy": "Sr 80%"}, {"frequency_cm-1": 147, "symmetry": "Ag", "relative_intensity": null, "raman_active": true, "kinetic_energy": "O 41%, Cl 33%, V 20%"}, {"frequency_cm-1": 155, "symmetry": "Au", "relative_intensity": null, "raman_active": false, "kinetic_energy": "O 59%, Cl 23%, Sr 16%"}, {"frequency_cm-1": 157, "symmetry": "B3u (∥ a)", "relative_intensity": 0, "raman_active": false, "kinetic_energy": "Sr 30%, Cl 27%, V 24%"}, {"frequency_cm-1": 160, "symmetry": "B2g", "relative_intensity": null, "raman_active": true, "kinetic_energy": "Sr 44%, O 26%"}, {"frequency_cm-1": 174, "symmetry": "B3u (∥ a)", "relative_intensity": 2, "raman_active": false, "kinetic_energy": "Cl 82%"}, {"frequency_cm-1": 177, "symmetry": "Ag", "relative_intensity": null, "raman_active": true, "kinetic_energy": "Cl 74%, O 17%"}, {"frequency_cm-1": 178, "symmetry": "B1u (∥ c)", "relative_intensity": 0, "raman_active": false, "kinetic_energy": "Cl 76%"}, {"frequency_cm-1": 186, "symmetry": "B2g", "relative_intensity": null, "raman_active": true, "kinetic_energy": "Cl 62%, O 19%"}, {"frequency_cm-1": 200, "symmetry": "B3g", "relative_intensity": null, "raman_active": true, "kinetic_energy": "Cl 53%, O 40%"}, {"frequency_cm-1": 200, "symmetry": "Ag", "relative_intensity": null, "raman_active": true, "kinetic_energy": "V 44%, O 39%, Cl 17%"}, {"frequency_cm-1": 202, "symmetry": "B1g", "relative_intensity": null, "raman_active": true, "kinetic_energy": "Cl 57%, O 34%"}, {"frequency_cm-1": 205, "symmetry": "B2g", "relative_intensity": null, "raman_active": true, "kinetic_energy": "O 36%, V 34%, Cl 25%"}, {"frequency_cm-1": 213, "symmetry": "Au", "relative_intensity": null, "raman_active": false, "kinetic_energy": "Cl 55%, O 40%"}, {"frequency_cm-1": 220, "symmetry": "B2u (∥ b)", "relative_intensity": 6, "raman_active": false, "kinetic_energy": "Cl 53%, O 39%"}, {"frequency_cm-1": 260, "symmetry": "Ag", "relative_intensity": null, "raman_active": true, "kinetic_energy": "V 65%, O 31%"}, {"frequency_cm-1": 263, "symmetry": "B1u (∥ c)", "relative_intensity": 0, "raman_active": false, "kinetic_energy": "O 92%"}, {"frequency_cm-1": 265, "symmetry": "B2g", "relative_intensity": null, "raman_active": true, "kinetic_energy": "V 66%, O 30%"}, {"frequency_cm-1": 269, "symmetry": "B3u (∥ a)", "relative_intensity": 0, "raman_active": false, "kinetic_energy": "O 93%"}, {"frequency_cm-1": 272, "symmetry": "B1g", "relative_intensity": null, "raman_active": true, "kinetic_energy": "O 63%, Cl 25%"}, {"frequency_cm-1": 273, "symmetry": "B3g", "relative_intensity": null, "raman_active": true, "kinetic_energy": "O 60%, Cl 27%"}, {"frequency_cm-1": 287, "symmetry": "Au", "relative_intensity": null, "raman_active": false, "kinetic_energy": "O 75%, V 25%"}, {"frequency_cm-1": 289, "symmetry": "B2u (∥ b)", "relative_intensity": 100, "raman_active": false, "kinetic_energy": "O 77%, V 22%"}, {"frequency_cm-1": 368, "symmetry": "Ag", "relative_intensity": null, "raman_active": true, "kinetic_energy": "O 79%, V 20%"}, {"frequency_cm-1": 380, "symmetry": "B2u (∥ b)", "relative_intensity": 0, "raman_active": false, "kinetic_energy": "O 89%"}, {"frequency_cm-1": 381, "symmetry": "Au", "relative_intensity": null, "raman_active": false, "kinetic_energy": "O 91%"}, {"frequency_cm-1": 382, "symmetry": "B2g", "relative_intensity": null, "raman_active": true, "kinetic_energy": "O 81%, V 18%"}, {"frequency_cm-1": 405, "symmetry": "B1g", "relative_intensity": null, "raman_active": true, "kinetic_energy": "O 68%, V 31%"}, {"frequency_cm-1": 405, "symmetry": "B3g", "relative_intensity": null, "raman_active": true, "kinetic_energy": "O 67%, V 32%"}, {"frequency_cm-1": 416, "symmetry": "B1u (∥ c)", "relative_intensity": 0, "raman_active": false, "kinetic_energy": "O 85%"}, {"frequency_cm-1": 427, "symmetry": "B3u (∥ a)", "relative_intensity": 0, "raman_active": false, "kinetic_energy": "O 85%"}, {"frequency_cm-1": 494, "symmetry": "B1g", "relative_intensity": null, "raman_active": true, "kinetic_energy": "O 76%, V 24%"}, {"frequency_cm-1": 494, "symmetry": "B3g", "relative_intensity": null, "raman_active": true, "kinetic_energy": "O 76%, V 24%"}, {"frequency_cm-1": 521, "symmetry": "Au", "relative_intensity": null, "raman_active": false, "kinetic_energy": "O 91%", "motion": "stretches V–O"}, {"frequency_cm-1": 524, "symmetry": "B2u (∥ b)", "relative_intensity": 33, "raman_active": false, "kinetic_energy": "O 92%", "motion": "stretches V–O"}, {"frequency_cm-1": 540, "symmetry": "Ag", "relative_intensity": null, "raman_active": true, "kinetic_energy": "O 97%"}, {"frequency_cm-1": 543, "symmetry": "B2g", "relative_intensity": null, "raman_active": true, "kinetic_energy": "O 97%"}, {"frequency_cm-1": 604, "symmetry": "B3u (∥ a)", "relative_intensity": 17, "raman_active": false, "kinetic_energy": "O 60%, V 39%"}, {"frequency_cm-1": 630, "symmetry": "B1u (∥ c)", "relative_intensity": 7, "raman_active": false, "kinetic_energy": "O 63%, V 36%"}, {"frequency_cm-1": 689, "symmetry": "B1g", "relative_intensity": null, "raman_active": true, "kinetic_energy": "O 70%, V 30%", "motion": "stretches V–O"}, {"frequency_cm-1": 691, "symmetry": "B3g", "relative_intensity": null, "raman_active": true, "kinetic_energy": "O 71%, V 29%", "motion": "stretches V–O"}, {"frequency_cm-1": 698, "symmetry": "Ag", "relative_intensity": null, "raman_active": true, "kinetic_energy": "O 95%", "motion": "stretches V–O"}, {"frequency_cm-1": 705, "symmetry": "B2g", "relative_intensity": null, "raman_active": true, "kinetic_energy": "O 96%", "motion": "stretches V–O"}, {"frequency_cm-1": 756, "symmetry": "B1u (∥ c)", "relative_intensity": 9, "raman_active": false, "kinetic_energy": "O 89%", "motion": "stretches V–O"}, {"frequency_cm-1": 765, "symmetry": "B3u (∥ a)", "relative_intensity": 0, "raman_active": false, "kinetic_energy": "O 90%", "motion": "stretches V–O"}, {"frequency_cm-1": 995, "symmetry": "B3u (∥ a)", "relative_intensity": 11, "raman_active": false, "kinetic_energy": "O 74%, V 26%", "motion": "stretches V–O"}, {"frequency_cm-1": 1006, "symmetry": "B1u (∥ c)", "relative_intensity": 21, "raman_active": false, "kinetic_energy": "O 74%, V 26%", "motion": "stretches V–O"}, {"frequency_cm-1": 1013, "symmetry": "Ag", "relative_intensity": null, "raman_active": true, "kinetic_energy": "O 75%, V 25%", "motion": "stretches V–O"}, {"frequency_cm-1": 1028, "symmetry": "B2g", "relative_intensity": null, "raman_active": true, "kinetic_energy": "O 74%, V 25%", "motion": "stretches V–O"}]}, "ground_state": {"method": "r²SCAN", "program": "dft", "energy_above_hull_meV_per_atom": 0, "magnetic_order": "none"}, "notes_on_the_results": {"notes": ["The Born charges, as means over directions and each element's atoms, are 2.71 for Sr, 4.26 for V, −1.92 for O and −1.22 for Cl. A line's dipole needn't follow from the mean Born charges, since their principal values run from 2.61 to 6.87 for V and from −3.86 to −0.71 for O."]}, "run_times": {"this_property": ["r²SCAN DFPT Γ-point phonons, permittivity and Born charges with their ground state (24 atoms, 54 k-points, further k-points of its own for the field's response): 46 s on 16 vCPUs (AMD EPYC)."]}}